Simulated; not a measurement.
{"formula": "Mn2GaCr3O8", "space_group": "R-3m", "property": "magnetocrystalline anisotropy and orbital moments", "method": {"name": "r²SCAN with spin–orbit coupling, in the projected form, by second variation, without the spins' canting", "program": "dft", "known_error": "On insulators with first-row d³ or high-spin d⁵ ions in our tests, it missed the measured anisotropy by up to 0.35 meV per magnetic atom. On eight of those in the DFT code, second variation missed by up to 0.13 meV, which was half of that crystal's measured value, and gave the wrong sign for one with a tiny anisotropy. r²SCAN has no unique form for spins that can tilt. On 60 random magnets with small cells, in the DFT code but with older PAW data and coarser k-meshes, the spin–orbit part in its multicollinear form, which we trust less, differed from the projected form's by a median of 21%, and had the other sign for 6."}, "notes": ["In the calculated order, spins are parallel out to 2.99 Å, and opposed in all of the Cr–Mn pairs at 3.50 Å and in none of the Mn–Mn pairs at 3.63 Å. The real crystal's pattern can be another.", "The anisotropy is for 0 K, and includes the dipolar energy. We haven't tested the orbital moments against measurements.", "The remaining notes are on the crystal's structure and ground state.", "In our tests on oxides, the gap in r²SCAN with a U missed measured ones by 0.5 eV on average, and was about as often too wide as too narrow.", "r²SCAN+U can choose the wrong magnetic order, or give one to a crystal that really has none."], "caution": "Some of these results are doubtful; see the notes after them.", "values": {"anisotropy_constant_MJ_per_m3": -0.16, "anisotropy_energy_meV_per_magnetic_atom": -0.03, "easy_plane_at_right_angles_to": "c", "direction_is_clear_of_the_known_error": false, "spin_magnetisation_T": 0.08, "orbital_moments_μB": {"spins along c": {"Cr": -0.023}, "spins along a": {"Cr": -0.023}}}, "structure": {"cell": {"a": 5.988, "c": 14.586}, "sites": [["Mn", "6c", 0, 0, 0.3755], ["Ga", "3a", 0, 0, 0], ["Cr", "9d", 0.5, 0, 0.5], ["O", "6c", 0, 0, 0.2358], ["O", "18h", 0.1475, 0.8525, 0.0877]], "relaxed_in": "r²SCAN+U (U = 1.7 eV on Mn and 1 eV on Cr)", "starting_structure": "a guess, made by putting other elements into another crystal's structure, and relaxing or resizing it with learned potentials"}, "ground_state": {"method": "r²SCAN+U", "program": "dft", "energy_above_hull_meV_per_atom": 1, "magnetic_order": "ferrimagnetic"}, "notes_on_the_results": {"notes": ["Spin–orbit coupling is added to the collinear state by second variation. In r²SCAN the spin moments within atomic spheres are Mn 3.98, Cr −2.40 μB. This calculation leaves out the U, so its moments and gap differ from the ground state's. The magnetic atoms are taken to be those of Mn and Cr. Without spin–orbit coupling, and on a rough k-mesh, the gap is about 2.3 eV.", "The spins come out lying in the plane at right angles to c. Along c they cost 0.0296 meV per magnetic atom more, so K = −0.157 MJ/m³. K is less than semilocal functionals usually miss by in an insulator, so which direction is easier isn't settled.", "In meV per magnetic atom, the energy along a less that along c is made of +0.013 from spin–orbit coupling in second variation and −0.042 from the dipolar fields between the atoms (without a sample's shape). Half the change in each element's spin–orbit energy is Mn +0.000, Ga +0.000, Cr +0.012, O +0.001. That splits what two elements cause together equally between them, and would add up to the first part if second order were exact.", "Orbital moments are means over a site's atoms, projected on orthogonalised (Löwdin) atomic orbitals, in second variation, and positive where parallel to the atom's spin.", "The anisotropy field 2|K|/M would be 5.1 T, but no field, magnetic hardness or energy product is given as a value, since K's sign isn't settled.", "The dipolar part is summed over the spin density of the run without spin–orbit coupling. It leaves out each atom's field on itself, taking an atom to be all the points that lie nearest to it. With touching spheres as the atoms, it would be −0.041 meV per magnetic atom, in place of −0.042.", "In its projected form, r²SCAN sees the spin density only along the direction that is being tested, so a tilt of the spins away from that direction has no exchange field. Symmetry lets the spins cant when they lie along some of these directions. The projected form leaves out the energy of that canting, which can exceed the whole anisotropy, and reverse its sign. Second variation in the multicollinear form, which includes canting but can also give an ion a false anisotropy, above all one of spin ½, would make the whole energy along a less that along c −0.0281 meV per magnetic atom, in place of −0.0296.", "The finest k-mesh has 512 points, with a smearing of 0.05 eV. The directions are compared by their free energies at that smearing. The PAW data and the cutoff, of 594 eV, are the defaults of the DFT code.", "The remaining notes are on the crystal's structure and ground state.", "In rougher runs, whose k-points may differ, another magnetic order has nearly the lowest one's energy, and a gap in r²SCAN+U that is about 0.3 eV wider."]}, "run_times": {"this_property": ["r²SCAN single point (14 atoms, 4×4×4 k-mesh, spin-polarised): 17 s on 4 vCPUs (Intel Xeon).", "NumPy and SciPy, dipolar sum over the spin density: 11 s on 4 vCPUs (Intel Xeon).", "r²SCAN single point with force-theorem magnetic anisotropy, continued from the converged state, 2 runs (14 atoms, 4×4×4 k-mesh, 8×8×8 k-mesh for the non-self-consistent bands, spin-polarised): 1.9 to 2.0 min each on 4 vCPUs (Intel Xeon).", "Together these used 18 vCPU-minutes."]}}